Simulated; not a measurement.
{"material": "amorphous Dy₀.₈Zr₀.₂O₁.₆ on 4H-SiC", "family": "amorphous insulators on GaN and silicon carbide", "design": {"channel": "4H-SiC", "host": "Dy", "guest": "Zr", "share": 0.2, "nitrogen": 0}, "what": "one periodic stack of amorphous Dy₀.₈Zr₀.₂O₁.₆ and 4H-SiC(0001), with two interfaces", "formula": "Dy28Zr7C120H24O68Si120", "method": "Quenched from the melt with the learned potential PET-MAD, and partly relaxed in r²SCAN (our DFT code) with the channel's inner planes held. The barriers use this stack's line-up, HSE06 edges for the channel, and dielectric-dependent PBE0 edges for the vibrating glass. The channel is two mirrored halves, whose backs are capped with hydrogen and face each other across a gap.", "check_against_measurements": {"summary": "Barriers for holes were compared with 18 photoemission values from three groups, mostly of simple oxides on GaN. A change of insulator within one group's values was 0.63 eV off, against 1.03 eV for predicting no change, but among the metal oxides alone it was hardly better than predicting no change. Barriers for electrons failed the same check (1.6 eV off, no better than no change), and oxynitrides, the interface's own dipole and the other properties are unchecked.", "properties": {"barrier for holes": {"bar": "missed, with an error in a change of 0.63 eV, where 0.5 was allowed and predicting no change gives 1.03", "least_change_taken_as_resolved": "0.65 eV"}}, "failed": {"barrier for electrons": "an error in a change of 1.63 eV, against a bar of 0.50 and 1.60 for predicting no change"}}, "known_limit": "Against 12 measured cases on GaN and SiC, ten of this method's conduction edges were within about 0.8 eV, as often high as low. MgO's was about 3 eV too low, and that of an oxide of Al and Ti 1.5 eV too high. So a change in the barrier for electrons between insulators was no better than predicting none. Where our DFT code holds a lanthanide's 4f shell in the core, it uses pslibrary's PAW files with an added f projector. That projector was set by agreement with VASP, so a repeat in VASP isn't wholly independent.", "caveats": ["The learned potential treated Dy as Y. DFT has Dy with its 4f shell in the core, so the edges leave out any 4f levels.", "By our own rule, a cell is partly crystallised if its cations' strongest Bragg peak is over half a perfect crystal's. Glassy ones have 0.15 to 0.4 of it, and some lie between.", "The hybrid's gaps of these glasses can miss those of real films by about 2 eV either way. Silica's is 9.9 eV against a measured 8.9 (Afanas'ev and Stesmans, 2000), and MgO's barriers on GaN are 2.3 eV for holes and 0.1 for electrons, against a measured 1.2 and 2.8 (Supardan and colleagues, 2019)."], "caution": "Some of these results are doubtful; see the notes after them.", "quench_ps": 13.8, "partly_crystallised": false, "strongest_bragg_peak_of_the_cations": 0.402, "barriers_ev": {"electrons": 0.545, "holes": 2.184}, "r2scan_gap_at_one_k_point_ev": 2.866, "largest_force_left_ev_angstrom": 0.183, "structure_from_learned_potential": {"lattice_angstrom": [[9.228, 5.328, 0.0], [-9.228, 5.328, 0.0], [0.0, 0.0, 45.031]], "sites_fractional": [["Si", 0.004, 0.5017, 0.6077], ["Si", 0.1668, 0.8322, 0.608], ["Si", 0.9971, 0.0048, 0.6079], ["Si", 0.1663, 0.3338, 0.6082], ["Si", 0.3341, 0.6667, 0.6087], ["Si", 0.334, 0.1661, 0.6094], ["Si", 0.499, 0.4989, 0.6098], ["Si", 0.6661, 0.8339, 0.6104], ["Si", 0.5014, 0.0001, 0.6081], ["Si", 0.6662, 0.3319, 0.6095], ["Si", 0.8295, 0.6612, 0.611], ["Si", 0.8332, 0.1693, 0.6077], ["C", 0.1692, 0.6683, 0.594], ["C", 0.3339, 0.0001, 0.5948], ["C", 0.1681, 0.1672, 0.5946], ["C", 0.3338, 0.5001, 0.595], ["C", 0.5004, 0.8333, 0.595], ["C", 0.5002, 0.3329, 0.5955], ["C", 0.6664, 0.6662, 0.596], ["C", 0.8302, 0.0007, 0.5945], ["C", 0.6661, 0.1672, 0.5946], ["C", 0.833, 0.4988, 0.5953], ["C", 0.997, 0.8327, 0.5965], ["C", 0.0003, 0.3332, 0.5939], ["Si", 0.1674, 0.6671, 0.5524], ["Si", 0.3335, 0.0001, 0.5527], ["Si", 0.1672, 0.1669, 0.5527], ["Si", 0.3336, 0.5001, 0.5529], ["Si", 0.5001, 0.8332, 0.5529], ["Si", 0.5001, 0.3334, 0.5531], ["Si", 0.6667, 0.6665, 0.5535], ["Si", 0.8324, 0.9998, 0.5526], ["Si", 0.6665, 0.1669, 0.5526], ["Si", 0.8328, 0.4999, 0.5531], ["Si", 0.9988, 0.8327, 0.5533], ["Si", 1.0, 0.3332, 0.5523], ["C", 0.1667, 0.5, 0.5388], ["C", 0.3333, 0.8333, 0.5388], ["C", 0.1667, 1.0, 0.5388], ["C", 0.3333, 0.3333, 0.5388], ["C", 0.5, 0.6667, 0.5388], ["C", 0.5, 0.1667, 0.5388], ["C", 0.6667, 0.5, 0.5388], ["C", 0.8333, 0.8333, 0.5388], ["C", 0.6667, 1.0, 0.5388], ["C", 0.8333, 0.3333, 0.5388], ["C", 0.0, 0.6667, 0.5388], ["C", 0.0, 0.1667, 0.5388], ["Si", 0.1667, 0.5, 0.4967], ["Si", 0.3333, 0.8333, 0.4967], ["Si", 0.1667, 1.0, 0.4967], ["Si", 0.3333, 0.3333, 0.4967], ["Si", 0.5, 0.6667, 0.4967], ["Si", 0.5, 0.1667, 0.4967], ["Si", 0.6667, 0.5, 0.4967], ["Si", 0.8333, 0.8333, 0.4967], ["Si", 0.6667, 1.0, 0.4967], ["Si", 0.8333, 0.3333, 0.4967], ["Si", 0.0, 0.6667, 0.4967], ["Si", 0.0, 0.1667, 0.4967], ["C", 0.1667, 0.6667, 0.4827], ["C", 0.3333, 0.0, 0.4827], ["C", 0.1667, 0.1667, 0.4827], ["C", 0.3333, 0.5, 0.4827], ["C", 0.5, 0.8333, 0.4827], ["C", 0.5, 0.3333, 0.4827], ["C", 0.6667, 0.6667, 0.4827], ["C", 0.8333, 0.0, 0.4827], ["C", 0.6667, 0.1667, 0.4827], ["C", 0.8333, 0.5, 0.4827], ["C", 0.0, 0.8333, 0.4827], ["C", 0.0, 0.3333, 0.4827], ["Si", 0.1667, 0.6667, 0.4408], ["Si", 0.3333, 0.0, 0.4408], ["Si", 0.1667, 0.1667, 0.4408], ["Si", 0.3333, 0.5, 0.4408], ["Si", 0.5, 0.8333, 0.4408], ["Si", 0.5, 0.3333, 0.4408], ["Si", 0.6667, 0.6667, 0.4408], ["Si", 0.8333, 0.0, 0.4408], ["Si", 0.6667, 0.1667, 0.4408], ["Si", 0.8333, 0.5, 0.4408], ["Si", 0.0, 0.8333, 0.4408], ["Si", 0.0, 0.3333, 0.4408], ["C", 1.0, 0.5, 0.427], ["C", 0.1667, 0.8333, 0.427], ["C", 0.0, 0.0, 0.427], ["C", 0.1667, 0.3333, 0.427], ["C", 0.3333, 0.6667, 0.427], ["C", 0.3333, 0.1667, 0.427], ["C", 0.5, 0.5, 0.427], ["C", 0.6667, 0.8333, 0.427], ["C", 0.5, 1.0, 0.427], ["C", 0.6667, 0.3333, 0.427], ["C", 0.8333, 0.6667, 0.427], ["C", 0.8333, 0.1667, 0.427], ["Si", 1.0, 0.5, 0.3849], ["Si", 0.1667, 0.8333, 0.3849], ["Si", 0.0, 0.0, 0.3849], ["Si", 0.1667, 0.3333, 0.3849], ["Si", 0.3333, 0.6667, 0.3849], ["Si", 0.3333, 0.1667, 0.3849], ["Si", 0.5, 0.5, 0.3849], ["Si", 0.6667, 0.8333, 0.3849], ["Si", 0.5, 1.0, 0.3849], ["Si", 0.6667, 0.3333, 0.3849], ["Si", 0.8333, 0.6667, 0.3849], ["Si", 0.8333, 0.1667, 0.3849], ["C", 0.1667, 0.6667, 0.3709], ["C", 0.3333, 0.0, 0.3709], ["C", 0.1667, 0.1667, 0.3709], ["C", 0.3333, 0.5, 0.3709], ["C", 0.5, 0.8333, 0.3709], ["C", 0.5, 0.3333, 0.3709], ["C", 0.6667, 0.6667, 0.3709], ["C", 0.8333, 0.0, 0.3709], ["C", 0.6667, 0.1667, 0.3709], ["C", 0.8333, 0.5, 0.3709], ["C", 0.0, 0.8333, 0.3709], ["C", 0.0, 0.3333, 0.3709], ["H", 0.1667, 0.6667, 0.3471], ["H", 0.3333, 0.0, 0.3471], ["H", 0.1667, 0.1667, 0.3471], ["H", 0.3333, 0.5, 0.3471], ["H", 0.5, 0.8333, 0.3471], ["H", 0.5, 0.3333, 0.3471], ["H", 0.6667, 0.6667, 0.3471], ["H", 0.8333, 0.0, 0.3471], ["H", 0.6667, 0.1667, 0.3471], ["H", 0.8333, 0.5, 0.3471], ["H", 0.0, 0.8333, 0.3471], ["H", 0.0, 0.3333, 0.3471], ["Si", 0.0031, 0.503, 0.9991], ["Si", 0.166, 0.8365, 0.9984], ["Si", 0.002, 0.0164, 0.0004], ["Si", 0.175, 0.3404, 0.0001], ["Si", 0.338, 0.6724, 0.9994], ["Si", 0.3348, 0.1695, 0.9996], ["Si", 0.5042, 0.5075, 0.9997], ["Si", 0.6708, 0.8363, 0.9983], ["Si", 0.4957, 0.0003, 0.9994], ["Si", 0.6682, 0.3345, 0.9988], ["Si", 0.8314, 0.6638, 0.001], ["Si", 0.8267, 0.1654, 0.001], ["C", 0.1682, 0.6708, 0.0129], ["C", 0.331, 0.0011, 0.0135], ["C", 0.1718, 0.1737, 0.0144], ["C", 0.3371, 0.5058, 0.0141], ["C", 0.5045, 0.8376, 0.0131], ["C", 0.5018, 0.3373, 0.0129], ["C", 0.6689, 0.671, 0.014], ["C", 0.8313, 0.0025, 0.0144], ["C", 0.6625, 0.1669, 0.014], ["C", 0.8358, 0.5001, 0.014], ["C", 0.9993, 0.8393, 0.0121], ["C", 0.0012, 0.3337, 0.0126], ["Si", 0.1668, 0.6676, 0.0554], ["Si", 0.3328, 0.9999, 0.0557], ["Si", 0.1678, 0.168, 0.0561], ["Si", 0.334, 0.5009, 0.0559], ["Si", 0.5012, 0.8342, 0.0554], ["Si", 0.5004, 0.334, 0.0554], ["Si", 0.6668, 0.6676, 0.0559], ["Si", 0.8324, 0.9998, 0.0561], ["Si", 0.6656, 0.1665, 0.0559], ["Si", 0.8338, 0.4997, 0.0558], ["Si", 0.0001, 0.8345, 0.0552], ["Si", 0.0003, 0.3335, 0.0555], ["C", 0.1667, 0.5, 0.0698], ["C", 0.3333, 0.8333, 0.0698], ["C", 0.1667, 1.0, 0.0698], ["C", 0.3333, 0.3333, 0.0698], ["C", 0.5, 0.6667, 0.0698], ["C", 0.5, 0.1667, 0.0698], ["C", 0.6667, 0.5, 0.0698], ["C", 0.8333, 0.8333, 0.0698], ["C", 0.6667, 1.0, 0.0698], ["C", 0.8333, 0.3333, 0.0698], ["C", 0.0, 0.6667, 0.0698], ["C", 0.0, 0.1667, 0.0698], ["Si", 0.1667, 0.5, 0.1118], ["Si", 0.3333, 0.8333, 0.1118], ["Si", 0.1667, 1.0, 0.1118], ["Si", 0.3333, 0.3333, 0.1118], ["Si", 0.5, 0.6667, 0.1118], ["Si", 0.5, 0.1667, 0.1118], ["Si", 0.6667, 0.5, 0.1118], ["Si", 0.8333, 0.8333, 0.1118], ["Si", 0.6667, 1.0, 0.1118], ["Si", 0.8333, 0.3333, 0.1118], ["Si", 0.0, 0.6667, 0.1118], ["Si", 0.0, 0.1667, 0.1118], ["C", 0.1667, 0.6667, 0.1258], ["C", 0.3333, 0.0, 0.1258], ["C", 0.1667, 0.1667, 0.1258], ["C", 0.3333, 0.5, 0.1258], ["C", 0.5, 0.8333, 0.1258], ["C", 0.5, 0.3333, 0.1258], ["C", 0.6667, 0.6667, 0.1258], ["C", 0.8333, 0.0, 0.1258], ["C", 0.6667, 0.1667, 0.1258], ["C", 0.8333, 0.5, 0.1258], ["C", 0.0, 0.8333, 0.1258], ["C", 0.0, 0.3333, 0.1258], ["Si", 0.1667, 0.6667, 0.1678], ["Si", 0.3333, 0.0, 0.1678], ["Si", 0.1667, 0.1667, 0.1678], ["Si", 0.3333, 0.5, 0.1678], ["Si", 0.5, 0.8333, 0.1678], ["Si", 0.5, 0.3333, 0.1678], ["Si", 0.6667, 0.6667, 0.1678], ["Si", 0.8333, 0.0, 0.1678], ["Si", 0.6667, 0.1667, 0.1678], ["Si", 0.8333, 0.5, 0.1678], ["Si", 0.0, 0.8333, 0.1678], ["Si", 0.0, 0.3333, 0.1678], ["C", 1.0, 0.5, 0.1816], ["C", 0.1667, 0.8333, 0.1816], ["C", 0.0, 0.0, 0.1816], ["C", 0.1667, 0.3333, 0.1816], ["C", 0.3333, 0.6667, 0.1816], ["C", 0.3333, 0.1667, 0.1816], ["C", 0.5, 0.5, 0.1816], ["C", 0.6667, 0.8333, 0.1816], ["C", 0.5, 1.0, 0.1816], ["C", 0.6667, 0.3333, 0.1816], ["C", 0.8333, 0.6667, 0.1816], ["C", 0.8333, 0.1667, 0.1816], ["Si", 1.0, 0.5, 0.2237], ["Si", 0.1667, 0.8333, 0.2237], ["Si", 0.0, 0.0, 0.2237], ["Si", 0.1667, 0.3333, 0.2237], ["Si", 0.3333, 0.6667, 0.2237], ["Si", 0.3333, 0.1667, 0.2237], ["Si", 0.5, 0.5, 0.2237], ["Si", 0.6667, 0.8333, 0.2237], ["Si", 0.5, 1.0, 0.2237], ["Si", 0.6667, 0.3333, 0.2237], ["Si", 0.8333, 0.6667, 0.2237], ["Si", 0.8333, 0.1667, 0.2237], ["C", 0.1667, 0.6667, 0.2377], ["C", 0.3333, 0.0, 0.2377], ["C", 0.1667, 0.1667, 0.2377], ["C", 0.3333, 0.5, 0.2377], ["C", 0.5, 0.8333, 0.2377], ["C", 0.5, 0.3333, 0.2377], ["C", 0.6667, 0.6667, 0.2377], ["C", 0.8333, 0.0, 0.2377], ["C", 0.6667, 0.1667, 0.2377], ["C", 0.8333, 0.5, 0.2377], ["C", 0.0, 0.8333, 0.2377], ["C", 0.0, 0.3333, 0.2377], ["H", 0.1667, 0.6667, 0.2614], ["H", 0.3333, 0.0, 0.2614], ["H", 0.1667, 0.1667, 0.2614], ["H", 0.3333, 0.5, 0.2614], ["H", 0.5, 0.8333, 0.2614], ["H", 0.5, 0.3333, 0.2614], ["H", 0.6667, 0.6667, 0.2614], ["H", 0.8333, 0.0, 0.2614], ["H", 0.6667, 0.1667, 0.2614], ["H", 0.8333, 0.5, 0.2614], ["H", 0.0, 0.8333, 0.2614], ["H", 0.0, 0.3333, 0.2614], ["Zr", 0.6625, 0.117, 0.678], ["O", 0.6765, 0.2932, 0.7005], ["Dy", 0.7988, 0.0172, 0.7516], ["O", 0.9897, 0.4687, 0.9075], ["O", 0.9682, 0.5786, 0.7198], ["O", 0.0021, 0.0465, 0.9648], ["Dy", 0.1932, 0.1281, 0.7423], ["O", 0.1589, 0.8404, 0.9613], ["O", 0.4941, 0.493, 0.6463], ["O", 0.1722, 0.1872, 0.6945], ["Dy", 0.331, 0.8306, 0.6752], ["Dy", 0.3241, 0.032, 0.8071], ["O", 0.0909, 0.792, 0.7762], ["O", 0.8105, 0.1558, 0.9642], ["Dy", 0.2197, 0.6301, 0.926], ["Dy", 0.2857, 0.5032, 0.6804], ["O", 0.2393, 0.1648, 0.79], ["O", 0.3289, 0.2062, 0.8943], ["O", 0.1545, 0.3143, 0.8445], ["Zr", 0.5367, 0.2775, 0.8749], ["O", 0.1059, 0.9558, 0.9051], ["Dy", 0.1913, 0.3458, 0.7952], ["O", 0.8248, 0.6514, 0.9646], ["Dy", 0.875, 0.4892, 0.6759], ["O", 0.0357, 0.372, 0.6943], ["O", 0.026, 0.9485, 0.8443], ["Dy", 0.7056, 0.4875, 0.8197], ["O", 0.5859, 0.431, 0.9109], ["O", 0.4773, 0.1166, 0.8429], ["O", 0.0083, 0.4991, 0.9623], ["Dy", 0.639, 0.0069, 0.9325], ["O", 0.9318, 0.8502, 0.6944], ["O", 0.835, 0.704, 0.9068], ["O", 0.6825, 0.8397, 0.9611], ["O", 0.0788, 0.2511, 0.7526], ["O", 0.9351, 0.6551, 0.8271], ["O", 0.291, 0.6721, 0.7087], ["Zr", 0.5955, 0.2298, 0.7462], ["O", 0.5315, 0.0945, 0.9016], ["O", 0.0177, 0.5102, 0.6432], ["Dy", 0.9649, 0.371, 0.8646], ["O", 0.5036, 0.9926, 0.7056], ["O", 0.1732, 0.835, 0.6445], ["O", 0.5111, 0.4233, 0.848], ["O", 0.6907, 0.6636, 0.7966], ["O", 0.3348, 0.1605, 0.6461], ["Dy", 0.6113, 0.6739, 0.9233], ["O", 0.4406, 0.0548, 0.7656], ["O", 0.7622, 0.9401, 0.7982], ["O", 0.7797, 0.2175, 0.7519], ["O", 0.508, 0.0014, 0.6452], ["Zr", 0.9748, 0.7669, 0.7319], ["O", 0.6433, 0.3891, 0.7748], ["Dy", 0.1057, 0.1263, 0.8744], ["Dy", 0.551, 0.5185, 0.7503], ["O", 0.3472, 0.7767, 0.7922], ["O", 0.1898, 0.3495, 0.9631], ["O", 0.1594, 0.3337, 0.6444], ["Dy", 0.9186, 0.8518, 0.8021], ["O", 0.8183, 0.6412, 0.648], ["Zr", 0.9957, 0.1862, 0.6752], ["Dy", 0.7034, 0.7146, 0.6805], ["O", 0.6672, 0.8353, 0.6464], ["Dy", 0.9689, 0.8579, 0.9426], ["Dy", 0.8009, 0.491, 0.9301], ["Zr", 0.1381, 0.669, 0.8094], ["O", 0.3429, 0.5184, 0.9058], ["O", 0.6768, 0.3338, 0.9631], ["O", 0.8059, 0.0703, 0.699], ["O", 0.2317, 0.8507, 0.8391], ["Dy", 0.045, 0.7825, 0.8706], ["O", 0.959, 0.1932, 0.8959], ["O", 0.2602, 0.8127, 0.8994], ["O", 0.5709, 0.8256, 0.7533], ["O", 0.4862, 0.7433, 0.841], ["O", 0.7524, 0.6485, 0.7277], ["O", 0.9643, 0.9405, 0.7545], ["O", 0.3357, 0.6681, 0.6453], ["Dy", 0.3687, 0.8364, 0.7453], ["O", 0.3311, 0.1678, 0.963], ["O", 0.1959, 0.9092, 0.7141], ["O", 0.8325, 0.1769, 0.6447], ["Dy", 0.322, 0.0138, 0.9277], ["O", 0.9952, 0.0283, 0.644], ["Zr", 0.5538, 0.7589, 0.7978], ["Dy", 0.3616, 0.5192, 0.8573], ["Dy", 0.3681, 0.3494, 0.9336], ["O", 0.3465, 0.6792, 0.9637], ["O", 0.4802, 0.9953, 0.9629], ["Dy", 0.1335, 0.9808, 0.6724], ["O", 0.5117, 0.5228, 0.9634], ["O", 0.6643, 0.3229, 0.6465], ["O", 0.1514, 0.5667, 0.8485], ["O", 0.4046, 0.5318, 0.7864], ["O", 0.7523, 0.372, 0.8598], ["O", 0.0775, 0.4802, 0.7869], ["O", 0.4407, 0.2819, 0.7293], ["Dy", 0.4791, 0.3267, 0.6792], ["Dy", 0.9949, 0.2946, 0.9394], ["O", 0.485, 0.5269, 0.7017], ["Dy", 0.4386, 0.9012, 0.8662], ["Dy", 0.9944, 0.4019, 0.742], ["O", 0.564, 0.831, 0.9024]]}, "structure_after_r2scan": {"lattice_angstrom": [[9.228, 5.328, 0.0], [-9.228, 5.328, 0.0], [0.0, 0.0, 45.031]], "sites_fractional": [["Si", 0.0009, 0.4994, 0.609], ["Si", 0.1663, 0.8295, 0.6077], ["Si", 0.9957, 0.0036, 0.6074], ["Si", 0.1656, 0.3326, 0.608], ["Si", 0.3326, 0.6663, 0.6088], ["Si", 0.3307, 0.1628, 0.6088], ["Si", 0.4979, 0.4986, 0.6098], ["Si", 0.6648, 0.8336, 0.6104], ["Si", 0.5004, 0.9989, 0.6088], ["Si", 0.6639, 0.3321, 0.6103], ["Si", 0.8297, 0.6613, 0.6103], ["Si", 0.8334, 0.1685, 0.6082], ["C", 0.1662, 0.6648, 0.5942], ["C", 0.3333, 0.9982, 0.5948], ["C", 0.1665, 0.1662, 0.5943], ["C", 0.333, 0.4997, 0.5952], ["C", 0.4993, 0.8327, 0.5951], ["C", 0.498, 0.3318, 0.5957], ["C", 0.6656, 0.666, 0.5961], ["C", 0.829, 0.9999, 0.5945], ["C", 0.6656, 0.1672, 0.5955], ["C", 0.8316, 0.4976, 0.5955], ["C", 0.9974, 0.8325, 0.5963], ["C", 0.9995, 0.3329, 0.5944], ["Si", 0.1667, 0.6661, 0.5526], ["Si", 0.3336, 0.9996, 0.5527], ["Si", 0.1669, 0.1668, 0.5526], ["Si", 0.3335, 0.5001, 0.5529], ["Si", 0.5, 0.8332, 0.553], ["Si", 0.4998, 0.3332, 0.5532], ["Si", 0.6664, 0.6665, 0.5535], ["Si", 0.832, 0.9998, 0.5527], ["Si", 0.6665, 0.1669, 0.553], ["Si", 0.8326, 0.4993, 0.5532], ["Si", 0.999, 0.8327, 0.5532], ["Si", 0.9998, 0.3332, 0.5527], ["C", 0.1667, 0.5, 0.5388], ["C", 0.3333, 0.8333, 0.5388], ["C", 0.1667, 1.0, 0.5388], ["C", 0.3333, 0.3333, 0.5388], ["C", 0.5, 0.6667, 0.5388], ["C", 0.5, 0.1667, 0.5388], ["C", 0.6667, 0.5, 0.5388], ["C", 0.8333, 0.8333, 0.5388], ["C", 0.6667, 1.0, 0.5388], ["C", 0.8333, 0.3333, 0.5388], ["C", 0.0, 0.6667, 0.5388], ["C", 0.0, 0.1667, 0.5388], ["Si", 0.1667, 0.5, 0.4967], ["Si", 0.3333, 0.8333, 0.4967], ["Si", 0.1667, 1.0, 0.4967], ["Si", 0.3333, 0.3333, 0.4967], ["Si", 0.5, 0.6667, 0.4967], ["Si", 0.5, 0.1667, 0.4967], ["Si", 0.6667, 0.5, 0.4967], ["Si", 0.8333, 0.8333, 0.4967], ["Si", 0.6667, 1.0, 0.4967], ["Si", 0.8333, 0.3333, 0.4967], ["Si", 0.0, 0.6667, 0.4967], ["Si", 0.0, 0.1667, 0.4967], ["C", 0.1667, 0.6667, 0.4827], ["C", 0.3333, 0.0, 0.4827], ["C", 0.1667, 0.1667, 0.4827], ["C", 0.3333, 0.5, 0.4827], ["C", 0.5, 0.8333, 0.4827], ["C", 0.5, 0.3333, 0.4827], ["C", 0.6667, 0.6667, 0.4827], ["C", 0.8333, 0.0, 0.4827], ["C", 0.6667, 0.1667, 0.4827], ["C", 0.8333, 0.5, 0.4827], ["C", 0.0, 0.8333, 0.4827], ["C", 0.0, 0.3333, 0.4827], ["Si", 0.1667, 0.6667, 0.4408], ["Si", 0.3333, 0.0, 0.4408], ["Si", 0.1667, 0.1667, 0.4408], ["Si", 0.3333, 0.5, 0.4408], ["Si", 0.5, 0.8333, 0.4408], ["Si", 0.5, 0.3333, 0.4408], ["Si", 0.6667, 0.6667, 0.4408], ["Si", 0.8333, 0.0, 0.4408], ["Si", 0.6667, 0.1667, 0.4408], ["Si", 0.8333, 0.5, 0.4408], ["Si", 0.0, 0.8333, 0.4408], ["Si", 0.0, 0.3333, 0.4408], ["C", 1.0, 0.5, 0.427], ["C", 0.1667, 0.8333, 0.427], ["C", 0.0, 0.0, 0.427], ["C", 0.1667, 0.3333, 0.427], ["C", 0.3333, 0.6667, 0.427], ["C", 0.3333, 0.1667, 0.427], ["C", 0.5, 0.5, 0.427], ["C", 0.6667, 0.8333, 0.427], ["C", 0.5, 1.0, 0.427], ["C", 0.6667, 0.3333, 0.427], ["C", 0.8333, 0.6667, 0.427], ["C", 0.8333, 0.1667, 0.427], ["Si", 1.0, 0.5, 0.3849], ["Si", 0.1667, 0.8333, 0.3849], ["Si", 0.0, 0.0, 0.3849], ["Si", 0.1667, 0.3333, 0.3849], ["Si", 0.3333, 0.6667, 0.3849], ["Si", 0.3333, 0.1667, 0.3849], ["Si", 0.5, 0.5, 0.3849], ["Si", 0.6667, 0.8333, 0.3849], ["Si", 0.5, 1.0, 0.3849], ["Si", 0.6667, 0.3333, 0.3849], ["Si", 0.8333, 0.6667, 0.3849], ["Si", 0.8333, 0.1667, 0.3849], ["C", 0.1667, 0.6667, 0.3709], ["C", 0.3333, 0.0, 0.3709], ["C", 0.1667, 0.1667, 0.3709], ["C", 0.3333, 0.5, 0.3709], ["C", 0.5, 0.8333, 0.3709], ["C", 0.5, 0.3333, 0.3709], ["C", 0.6667, 0.6667, 0.3709], ["C", 0.8333, 0.0, 0.3709], ["C", 0.6667, 0.1667, 0.3709], ["C", 0.8333, 0.5, 0.3709], ["C", 0.0, 0.8333, 0.3709], ["C", 0.0, 0.3333, 0.3709], ["H", 0.1667, 0.6667, 0.3471], ["H", 0.3333, 0.0, 0.3471], ["H", 0.1667, 0.1667, 0.3471], ["H", 0.3333, 0.5, 0.3471], ["H", 0.5, 0.8333, 0.3471], ["H", 0.5, 0.3333, 0.3471], ["H", 0.6667, 0.6667, 0.3471], ["H", 0.8333, 0.0, 0.3471], ["H", 0.6667, 0.1667, 0.3471], ["H", 0.8333, 0.5, 0.3471], ["H", 0.0, 0.8333, 0.3471], ["H", 0.0, 0.3333, 0.3471], ["Si", 0.0033, 0.4992, 0.9986], ["Si", 0.1665, 0.8333, 0.9988], ["Si", 0.0011, 0.0134, 0.9997], ["Si", 0.1763, 0.3384, 0.9998], ["Si", 0.3381, 0.6703, 0.9994], ["Si", 0.3338, 0.1644, 0.9996], ["Si", 0.5036, 0.5036, 0.9998], ["Si", 0.6705, 0.8318, 0.999], ["Si", 0.4961, 0.9977, 0.0001], ["Si", 0.667, 0.332, 0.999], ["Si", 0.8303, 0.6607, 0.0004], ["Si", 0.8259, 0.1627, 0.0007], ["C", 0.1678, 0.6675, 0.0129], ["C", 0.3312, 0.9981, 0.0139], ["C", 0.1709, 0.1705, 0.014], ["C", 0.3372, 0.5038, 0.014], ["C", 0.5044, 0.835, 0.0134], ["C", 0.5003, 0.3337, 0.013], ["C", 0.6685, 0.6669, 0.0142], ["C", 0.8316, 0.0003, 0.0142], ["C", 0.6628, 0.1652, 0.0141], ["C", 0.8361, 0.4982, 0.0136], ["C", 0.9987, 0.8368, 0.0116], ["C", 0.0012, 0.3307, 0.0122], ["Si", 0.1667, 0.6669, 0.0553], ["Si", 0.3328, 0.9994, 0.0558], ["Si", 0.1676, 0.1675, 0.0558], ["Si", 0.334, 0.5005, 0.0558], ["Si", 0.5012, 0.8337, 0.0555], ["Si", 0.4999, 0.3333, 0.0553], ["Si", 0.6667, 0.6667, 0.0559], ["Si", 0.8325, 0.9996, 0.0559], ["Si", 0.6656, 0.1662, 0.0559], ["Si", 0.8339, 0.4995, 0.0556], ["Si", 0.9997, 0.8342, 0.055], ["Si", 0.0003, 0.3328, 0.0553], ["C", 0.1667, 0.5, 0.0698], ["C", 0.3333, 0.8333, 0.0698], ["C", 0.1667, 1.0, 0.0698], ["C", 0.3333, 0.3333, 0.0698], ["C", 0.5, 0.6667, 0.0698], ["C", 0.5, 0.1667, 0.0698], ["C", 0.6667, 0.5, 0.0698], ["C", 0.8333, 0.8333, 0.0698], ["C", 0.6667, 1.0, 0.0698], ["C", 0.8333, 0.3333, 0.0698], ["C", 0.0, 0.6667, 0.0698], ["C", 0.0, 0.1667, 0.0698], ["Si", 0.1667, 0.5, 0.1118], ["Si", 0.3333, 0.8333, 0.1118], ["Si", 0.1667, 1.0, 0.1118], ["Si", 0.3333, 0.3333, 0.1118], ["Si", 0.5, 0.6667, 0.1118], ["Si", 0.5, 0.1667, 0.1118], ["Si", 0.6667, 0.5, 0.1118], ["Si", 0.8333, 0.8333, 0.1118], ["Si", 0.6667, 1.0, 0.1118], ["Si", 0.8333, 0.3333, 0.1118], ["Si", 0.0, 0.6667, 0.1118], ["Si", 0.0, 0.1667, 0.1118], ["C", 0.1667, 0.6667, 0.1258], ["C", 0.3333, 0.0, 0.1258], ["C", 0.1667, 0.1667, 0.1258], ["C", 0.3333, 0.5, 0.1258], ["C", 0.5, 0.8333, 0.1258], ["C", 0.5, 0.3333, 0.1258], ["C", 0.6667, 0.6667, 0.1258], ["C", 0.8333, 0.0, 0.1258], ["C", 0.6667, 0.1667, 0.1258], ["C", 0.8333, 0.5, 0.1258], ["C", 0.0, 0.8333, 0.1258], ["C", 0.0, 0.3333, 0.1258], ["Si", 0.1667, 0.6667, 0.1678], ["Si", 0.3333, 0.0, 0.1678], ["Si", 0.1667, 0.1667, 0.1678], ["Si", 0.3333, 0.5, 0.1678], ["Si", 0.5, 0.8333, 0.1678], ["Si", 0.5, 0.3333, 0.1678], ["Si", 0.6667, 0.6667, 0.1678], ["Si", 0.8333, 0.0, 0.1678], ["Si", 0.6667, 0.1667, 0.1678], ["Si", 0.8333, 0.5, 0.1678], ["Si", 0.0, 0.8333, 0.1678], ["Si", 0.0, 0.3333, 0.1678], ["C", 1.0, 0.5, 0.1816], ["C", 0.1667, 0.8333, 0.1816], ["C", 0.0, 0.0, 0.1816], ["C", 0.1667, 0.3333, 0.1816], ["C", 0.3333, 0.6667, 0.1816], ["C", 0.3333, 0.1667, 0.1816], ["C", 0.5, 0.5, 0.1816], ["C", 0.6667, 0.8333, 0.1816], ["C", 0.5, 1.0, 0.1816], ["C", 0.6667, 0.3333, 0.1816], ["C", 0.8333, 0.6667, 0.1816], ["C", 0.8333, 0.1667, 0.1816], ["Si", 1.0, 0.5, 0.2237], ["Si", 0.1667, 0.8333, 0.2237], ["Si", 0.0, 0.0, 0.2237], ["Si", 0.1667, 0.3333, 0.2237], ["Si", 0.3333, 0.6667, 0.2237], ["Si", 0.3333, 0.1667, 0.2237], ["Si", 0.5, 0.5, 0.2237], ["Si", 0.6667, 0.8333, 0.2237], ["Si", 0.5, 1.0, 0.2237], ["Si", 0.6667, 0.3333, 0.2237], ["Si", 0.8333, 0.6667, 0.2237], ["Si", 0.8333, 0.1667, 0.2237], ["C", 0.1667, 0.6667, 0.2377], ["C", 0.3333, 0.0, 0.2377], ["C", 0.1667, 0.1667, 0.2377], ["C", 0.3333, 0.5, 0.2377], ["C", 0.5, 0.8333, 0.2377], ["C", 0.5, 0.3333, 0.2377], ["C", 0.6667, 0.6667, 0.2377], ["C", 0.8333, 0.0, 0.2377], ["C", 0.6667, 0.1667, 0.2377], ["C", 0.8333, 0.5, 0.2377], ["C", 0.0, 0.8333, 0.2377], ["C", 0.0, 0.3333, 0.2377], ["H", 0.1667, 0.6667, 0.2614], ["H", 0.3333, 0.0, 0.2614], ["H", 0.1667, 0.1667, 0.2614], ["H", 0.3333, 0.5, 0.2614], ["H", 0.5, 0.8333, 0.2614], ["H", 0.5, 0.3333, 0.2614], ["H", 0.6667, 0.6667, 0.2614], ["H", 0.8333, 0.0, 0.2614], ["H", 0.6667, 0.1667, 0.2614], ["H", 0.8333, 0.5, 0.2614], ["H", 0.0, 0.8333, 0.2614], ["H", 0.0, 0.3333, 0.2614], ["Zr", 0.6712, 0.1004, 0.6785], ["O", 0.7069, 0.2769, 0.7019], ["Dy", 0.817, 0.9982, 0.7535], ["O", 0.9934, 0.4386, 0.9073], ["O", 0.987, 0.5667, 0.7209], ["O", 0.0005, 0.042, 0.9635], ["Dy", 0.1963, 0.0991, 0.741], ["O", 0.1616, 0.8368, 0.9617], ["O", 0.4944, 0.495, 0.6467], ["O", 0.1755, 0.1692, 0.6943], ["Dy", 0.3303, 0.8306, 0.6761], ["Dy", 0.3095, 0.0024, 0.8084], ["O", 0.1242, 0.7901, 0.7823], ["O", 0.8067, 0.1495, 0.9638], ["Dy", 0.225, 0.6022, 0.9257], ["Dy", 0.2915, 0.503, 0.6797], ["O", 0.2473, 0.1479, 0.7875], ["O", 0.3403, 0.1903, 0.8951], ["O", 0.1729, 0.2911, 0.8425], ["Zr", 0.548, 0.2566, 0.8748], ["O", 0.1159, 0.9372, 0.9039], ["Dy", 0.1993, 0.3239, 0.7934], ["O", 0.8221, 0.6478, 0.9637], ["Dy", 0.8603, 0.4861, 0.6777], ["O", 0.0634, 0.3649, 0.6975], ["O", 0.0706, 0.9343, 0.8413], ["Dy", 0.713, 0.4535, 0.8179], ["O", 0.5966, 0.4199, 0.9105], ["O", 0.4725, 0.0915, 0.844], ["O", 0.009, 0.4908, 0.9618], ["Dy", 0.6347, 0.9827, 0.9346], ["O", 0.9192, 0.8393, 0.6949], ["O", 0.853, 0.6888, 0.9066], ["O", 0.6824, 0.8298, 0.9619], ["O", 0.0615, 0.2075, 0.7535], ["O", 0.9411, 0.6274, 0.828], ["O", 0.3106, 0.6749, 0.7077], ["Zr", 0.5904, 0.1888, 0.745], ["O", 0.5386, 0.0745, 0.9019], ["O", 0.0052, 0.5013, 0.6449], ["Dy", 0.9729, 0.3429, 0.8645], ["O", 0.5088, 0.9882, 0.708], ["O", 0.1721, 0.8267, 0.6442], ["O", 0.5254, 0.4015, 0.8469], ["O", 0.7058, 0.6303, 0.7925], ["O", 0.3243, 0.1508, 0.6454], ["Dy", 0.6288, 0.6599, 0.9244], ["O", 0.4348, 0.024, 0.7673], ["O", 0.7743, 0.9068, 0.7993], ["O", 0.772, 0.1794, 0.7552], ["O", 0.507, 0.9998, 0.646], ["Zr", 0.9712, 0.7459, 0.728], ["O", 0.6493, 0.3569, 0.7725], ["Dy", 0.1254, 0.1072, 0.873], ["Dy", 0.5629, 0.4864, 0.748], ["O", 0.3587, 0.7285, 0.7916], ["O", 0.1963, 0.3486, 0.9626], ["O", 0.1616, 0.3304, 0.6444], ["Dy", 0.9319, 0.818, 0.8025], ["O", 0.8199, 0.6442, 0.6472], ["Zr", 0.0054, 0.1843, 0.6753], ["Dy", 0.6904, 0.6964, 0.6782], ["O", 0.665, 0.8366, 0.6466], ["Dy", 0.9805, 0.8524, 0.9421], ["Dy", 0.8142, 0.4803, 0.931], ["Zr", 0.1535, 0.6436, 0.8095], ["O", 0.3494, 0.4994, 0.9054], ["O", 0.6728, 0.3306, 0.9633], ["O", 0.8173, 0.0631, 0.6999], ["O", 0.2506, 0.8162, 0.84], ["Dy", 0.0635, 0.7605, 0.8708], ["O", 0.9791, 0.1719, 0.8949], ["O", 0.2691, 0.7915, 0.9002], ["O", 0.5892, 0.8048, 0.7529], ["O", 0.5019, 0.7148, 0.8402], ["O", 0.7536, 0.5899, 0.7164], ["O", 0.9685, 0.9009, 0.7553], ["O", 0.3337, 0.6692, 0.6454], ["Dy", 0.3891, 0.8135, 0.7467], ["O", 0.3286, 0.155, 0.9629], ["O", 0.1843, 0.8922, 0.712], ["O", 0.8363, 0.1747, 0.6454], ["Dy", 0.329, 0.9997, 0.9278], ["O", 0.9914, 0.0237, 0.6436], ["Zr", 0.565, 0.724, 0.797], ["Dy", 0.3728, 0.494, 0.8574], ["Dy", 0.3798, 0.3384, 0.9337], ["O", 0.3485, 0.6783, 0.9637], ["O", 0.4812, 0.9896, 0.9636], ["Dy", 0.1198, 0.9642, 0.6704], ["O", 0.513, 0.5153, 0.9635], ["O", 0.6571, 0.3272, 0.6476], ["O", 0.1616, 0.5359, 0.8487], ["O", 0.4183, 0.5002, 0.7834], ["O", 0.7586, 0.3391, 0.8587], ["O", 0.0783, 0.4528, 0.7858], ["O", 0.4451, 0.2534, 0.727], ["Dy", 0.468, 0.3123, 0.6778], ["Dy", 0.9974, 0.265, 0.9389], ["O", 0.4775, 0.5062, 0.7024], ["Dy", 0.4515, 0.8793, 0.8667], ["Dy", 0.9799, 0.3684, 0.7423], ["O", 0.5748, 0.8117, 0.9026]]}, "definitions": "The barrier for holes is the channel's valence edge less the insulator's, and that for electrons is the insulator's conduction edge less the channel's. By our own rule, the glass's valence edge passes over one filled level for every 20 anions, which in oxides usually puts it 0.2 to 0.7 eV under the highest, and with nitrogen can put it further. Its conduction edge passes over up to as many empty levels that are spread over fewer than ten atoms.", "notes_on_the_results": {"caveats": ["Half or more of this design's stacks partly crystallised, so its mean barriers aren't those of a wholly amorphous insulator."]}, "run_times": ["r²SCAN and HSE06 on the channel's crystal in our DFT code (8 atoms): 8 s on 16 vCPUs (Intel Xeon).", "melt, quench and vibrations of the glass with PET-MAD, 6 runs (104 atoms): 1,072 to 2,290 s each on 4 vCPUs (AMD EPYC, Intel Xeon).", "r²SCAN relaxation of the glass in our DFT code, 6 runs (104 atoms): 164 to 837 s each on 16 vCPUs (Intel Xeon).", "levels of the glass in our DFT code, once with HSE06 and twice with dielectric-dependent PBE0, 6 runs (104 atoms): 377 to 529 s each on 16 vCPUs (Intel Xeon).", "melt and quench of the insulator on the channel with PET-MAD, 10 runs (271 atoms): 1,021 to 1,527 s each on 16 vCPUs (AMD EPYC, Intel Xeon).", "r²SCAN relaxation of the stack in our DFT code, 10 runs (367 atoms): 317 to 722 s each on 16 vCPUs (Intel Xeon)."]}